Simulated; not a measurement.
{"formula": "La2Zn2O5", "space_group": "Pnma", "property": "point defect", "of": {"defect": "Mg on La's site"}, "method": {"name": "HSE06 supercell at one k-point, with the atoms held where r²SCAN left them after a search in PBEsol, and corrected for its size", "program": "VASP 6.6.1, with our DFT code for the band gap and the permittivities, and pydefect 0.10.1 for the correction"}, "notes": ["Charges from +1 to −1 were calculated, in a supercell of 144 atoms whose images lie 11.4 Å apart. There, at one mean-value k-point, away from Γ, VASP relaxed nine defect structures with PBEsol, and then, with r²SCAN, the best at each charge that the defect held. A relaxation stops, often at its first step in the second functional, once it is predicted to gain under 4 meV more in the first or 8 meV in the second, and that gain is counted. One that runs out of steps may have up to 50 meV left. The size correction (after Kumagai and Oba) uses a static permittivity of 23 to 27 by axis.", "Only the nearest neighbours are listed, so longer bonds may be left out.", "The remaining notes are on the crystal's structure and ground state.", "The gap of an oxide of Zn, Cd, In or tetravalent Sn in r²SCAN is often half the real one."], "caution": "Some of these results are doubtful; see the notes after them.", "structure": {"cell": {"a": 5.545, "b": 15.868, "c": 5.682}, "sites": [["La", "8d", 0.0288, 0.1133, 0.4882], ["Zn", "4a", 0, 0, 0], ["Zn", "4c", 0.0439, 0.25, 0.9487], ["O", "4c", 0.399, 0.25, 0.8775], ["O", "8d", 0.0353, 0.6415, 0.9189], ["O", "8d", 0.2143, 0.5174, 0.2878]], "relaxed_in": "r²SCAN", "starting_structure": "a calculated one from the Alexandria database"}, "values": {"host_band_gap_eV": 3.4, "stable_charges": [0, -1], "transition_levels": [{"charges": "0/-1", "above_valence_band_eV": 0.02, "below_conduction_band_eV": 3.38, "kind": "shallow acceptor"}]}, "ground_state": {"method": "r²SCAN", "program": "our DFT code", "energy_above_hull_meV_per_atom": 52, "magnetic_order": "none"}, "notes_on_the_results": {"notes": ["VASP then ran HSE06 on two of the defect's structures and on the perfect cell, with the atoms held. Those are the states that were stable in r²SCAN or might become so, and the hybrid hasn't tested any other charge. The valence-band top is the perfect cell's highest level, moved by r²SCAN's step from its k-point to the true top, and the gap of 3.4 eV is HSE06's by our DFT code.", "As the Fermi level rises through the gap, the defect's charge goes from 0 to −1. (0/−1) is shallow: no deeper state of its hole was found, and a hydrogen-like model with a calculated band mass of 0.93 free-electron masses binds it by roughly 0.021 eV. No positive state was found to be stable in the gap.", "Counting from the valence-band top, the study from r²SCAN's energies, in the same gap, has (0/−1) shallow, about 0.021 eV from the valence-band top by a hydrogen-like model.", "At a charge of −1, it has 4 O at 2.05 to 2.10 Å, where La had 6 O at 2.38 to 2.69 Å (of which 2 O are now 2.84 to 3.12 Å away).", "In HSE06 some of the charge is in a band at a charge of 0, so that state is left out.", "These further numbers aren't settled. A state at a charge of 0 isn't counted, since some of the charge is in a band. If it is counted, then by HSE06's own states, at 0 and −1, (0/−1) lies 0.22 eV inside the valence band. The energy of so spread a hole depends on the cell. At its one k-point, the perfect crystal's highest filled level lies 0.22 eV below the valence-band top, and the hole gains up to 0.07 eV by exchange with itself.", "A shallow level's depth isn't the hybrid's own, since the model takes its mass and permittivity from the study in r²SCAN. HSE06 often makes so wide a gap too narrow, by a few tenths of an eV or, in the widest, by over 2 eV, so levels may lie further from one edge or both than is given, and one just inside the true gap may be missed."], "on_the_method": {"known_error": "Only two deep acceptors' levels were checked, which were 0.06 and 0.13 eV deeper than measured."}}, "run_times": {"this_property": ["Our DFT code, r²SCAN single point (36 atoms, 18 k-points): 64 s on 4 vCPUs (AMD EPYC 7R43).", "Our DFT code, HSE06 single point (36 atoms, 18 k-points): 6.5 min on 16 vCPUs (AMD EPYC).", "Our DFT code, r²SCAN single point with band energies (36 atoms, 36 k-points, bands at 4 k-points): 33 s on 4 vCPUs (Intel Xeon 6975P-C).", "Our DFT code, r²SCAN DFPT Γ-point phonons, permittivity and Born charges with their ground state (36 atoms, 32 k-points, further k-points of its own for the field's response): 10 s on one H100 GPU.", "pydefect, finite-size charge corrections, 14 runs: 2 to 6 s each on 4 vCPUs, summing to 47 s.", "Its runs, timed or not, include those on the perfect crystal, and the semilocal search for the defect's structures."]}}